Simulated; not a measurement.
{"formula": "NbRh3Ga2", "space_group": "P4/mmm", "property": "optical response and colour of a metal", "method": {"name": "r²SCAN", "program": "dft", "known_error": "In our tests on 21 metals, its reflectance near 633 nm missed the measured one by 4 percentage points in the median, but by 19 to 28 in copper, TiN and AuAl₂, and in an earlier test by 38 in VN."}, "notes": ["The spectrum is that of independent particles, without local fields or spin–orbit coupling. The free electrons' damping isn't calculated, but taken as 0.1 eV. The transitions between bands are smeared by 0.1 eV, and their lifetimes, which would smooth peaks and dips, are left out.", "A reflectance is a flat surface's at normal incidence, and the colour is that of its mirror reflection in daylight. They and ε are means over polarisations. The film is free-standing and has that mean ε, and the sunlight is AM1.5G. The sphere is far smaller than the wavelength, and a value for a range is a mean over photon energy.", "The lowest plasmon is taken as the first energy at which ε₁ rises through zero with an ε₂ under 2, or under 5 if that zero is sharp. The strongest peak of energy loss can lie far higher. Over 8 eV ε₁ often grazes zero, so the plasmon can be many eV wide, and another zero could have counted. Its energy hasn't been tested against measurement."], "structure": {"cell": {"a": 2.909, "c": 10.072}, "sites": [["Nb", "1a", 0, 0, 0], ["Rh", "1d", 0.5, 0.5, 0.5], ["Rh", "2h", 0.5, 0.5, 0.1905], ["Ga", "2g", 0, 0, 0.3423]], "relaxed_in": "r²SCAN", "starting_structure": "a calculated one from the Alexandria database"}, "values": {"unscreened_plasma_energy_of_free_electrons_eV": 5.3, "least_unscreened_plasma_energy_over_polarisations_eV": 5.06, "polarisation_of_plasmon_and_onset": "none, as they are those of the mean ε", "lowest_plasmon_eV": 20.86, "interband_onset_eV": null, "reflectance_percent": {"450 nm": 49, "550 nm": 56, "633 nm": 56, "650 nm": 56}, "permittivity_at_633_nm": {"ε1": 2.9, "ε2": 25}, "interband_ε2": {"0.5 eV": 18, "0.75 eV": 21, "1 eV": 25, "1.25 eV": 28, "1.5 eV": 27, "2 eV": 25, "3 eV": 17, "5 eV": 9.7}, "colour_CIELAB": {"L*": 80, "a*": -1, "b*": 6, "C*": 6}, "sunlight_absorbed_by_an_opaque_piece_percent": 42, "daylight_through_a_10_nm_film_percent": 20, "width_of_hyperbolic_range_eV": 0.0, "absorption_of_a_small_sphere_in_water_um2_per_um3": {"400 to 700 nm": 13, "700 to 1350 nm": 4.9}, "mean_interband_ε2_from_800_to_2500_nm": 24}, "ground_state": {"method": "r²SCAN", "program": "dft", "energy_above_hull_meV_per_atom": 13, "magnetic_order": "none"}, "notes_on_the_results": {"notes": ["The free electrons' plasma energy is 5.30 eV (5.4 across c and 5.1 along c). The mean ε₁ first rises through zero at 0.95 eV, but with an ε₂ of 26 that is too damped to count as a plasmon. The lowest zero that is sharp, or has little loss, is the plasmon at 20.86 eV.", "Up to 8 eV, the mean ε₂ of the transitions between bands has a local peak of 29 at 1.3 eV. It is already over 1 at 0.3 eV, the lowest energy that is looked at, so no onset is given. A clear window, in which it stays under 1 just above the plasmon, is looked for only where the plasmon lies under 5 eV.", "At 633 nm, by axis, ε is 7.4 + 24i across c and −6.1 + 27i along c. Depending on the polarisation, it reflects 53% across c and 63% along c, a contrast of 10 points.", "The absorption of a small sphere of it in water has no strong, clear peak between 0.5 and 5 eV, but rises to 56 μm² per μm³ by 5 eV. The sphere's plasmon needs ε₁ near −3.5 and a small ε₂.", "From 1.33 eV to 2.78 eV, ε₁ is negative for one polarisation and positive for another, and that is the widest of several such stretches. But to count as hyperbolic it has to be larger in size than ε₂ in both, and no such range is 0.05 eV wide. Within that stretch it comes nearest at 2.01 eV, where ε is 6.7 + 25i across c and −7.2 + 27i along c."]}, "run_times": {"this_property": ["r²SCAN single point with independent-particle optics (6 atoms, 726 k-points, 363-point k-mesh for the optics, 93 bands, k·p interpolation between the k-points): 57 s on 4 vCPUs (AMD EPYC)."]}}